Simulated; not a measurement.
{"formula": "CaAg9Bi2", "space_group": "R-3m", "property": "electric field gradients and quadrupole couplings", "method": {"name": "r²SCAN", "program": "dft", "known_error": "In our tests on 74 crystals, 83 quadrupole couplings of various elements lay typically 10% from the measured ones, and within 25% four times in five, though small ones can be far off."}, "notes": ["The gradients are for atoms at rest. Vzz is the tensor's principal value of largest size. A coupling is the size of eQVzz/h, for the isotope's tabulated quadrupole moment Q (Stone, IAEA, INDC(NDS)-0833, 2021, and for Bi arXiv:2503.19488). A site's number counts its element's sites in the structure's order. The gradients are calculated with harder PAW data than usual, which can change the gradients at elements other than Bi by about a tenth.", "Spin–orbit coupling is left out, which can move the gradients at and beside Bi. In our tests it moved some heavy elements' by next to nothing, and Bi's in Bi₂Se₃ by over half."], "caution": "Some of these results are doubtful; see the notes after them.", "structure": {"cell": {"a": 5.678, "c": 27.249}, "sites": [["Ca", "3a", 0, 0, 0], ["Ag", "3b", 0, 0, 0.5], ["Ag", "6c", 0, 0, 0.3333], ["Ag", "18h", 0.1652, 0.8348, 0.2495], ["Bi", "6c", 0, 0, 0.1345]], "relaxed_in": "r²SCAN", "starting_structure": "a calculated one from the Alexandria database"}, "values": {"sites": {"Ca": {"Vzz_1e21_V_per_m2": 0.59, "asymmetry": 0.0, "isotope": "43Ca", "quadrupole_coupling_size_MHz": 0.585, "highest_NQR_line_MHz": 0.125}, "Ag1": {"Vzz_1e21_V_per_m2": -7.54, "asymmetry": 0.0}, "Ag2": {"Vzz_1e21_V_per_m2": -9.57, "asymmetry": 0.0}, "Ag3": {"Vzz_1e21_V_per_m2": -6.84, "asymmetry": 0.39}, "Bi": {"Vzz_1e21_V_per_m2": -16.2, "asymmetry": 0.0, "Vzz_axis": "along c", "isotope": "209Bi", "quadrupole_coupling_size_MHz": 165, "highest_NQR_line_MHz": 27.6}}}, "ground_state": {"method": "r²SCAN", "program": "dft", "energy_above_hull_meV_per_atom": 110, "magnetic_order": "none"}, "notes_on_the_results": {"notes": ["By Löwdin's projections, Bi's p orbital along the axis of Vzz holds 1.26 electrons, and the two across it 1.17 each on average. These counts move charge from anions to cations, so they compare only between sites with like neighbours, and to about 0.03 electron. In our tests an imbalance of under 0.2 electron followed the gradient poorly.", "At Ca, Ag1, Ag2 and Ag3, a coarser mesh of k-points may change the gradient by up to a quarter, or by 0.04 × 10²¹ V/m² where it is small.", "The remaining notes are on the crystal's structure and ground state.", "Spin–orbit coupling takes the ground state's density of states at the Fermi level from 0.32 to 0.44 per eV per atom."]}, "run_times": {"this_property": ["r²SCAN single point with electric field gradients (12 atoms, 864 k-points, 800 eV cutoff): 56 s on 16 vCPUs (Intel Xeon).", "r²SCAN single point with electric field gradients (12 atoms, 392 k-points, 800 eV cutoff): 84 s on 4 vCPUs (Intel Xeon).", "r²SCAN single point (12 atoms, 392 k-points): 49 s on 4 vCPUs (Intel Xeon).", "Together these used 24 vCPU-minutes."]}}